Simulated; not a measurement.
{"series": "Core levels of the products of the adsorption of compounds of Al on Si(100)-(2×1), with one Br on each dimer atom", "what_changes": "the ligands", "about": "These values are gathered from the members' own records, and the series may have further members that aren't given here. A pair of members is compared in the methods that have both. The methods disagree on it if two put it in opposite orders, each by more than any stated margin, and it's otherwise too close to tell if one is within that margin. Signs are counted likewise. A percentage is null where the mean size is within the margin. Agreement between methods doesn't show that they're right.", "quantities": [{"quantity": "Al 2p3/2 binding energy from the clean face's vacuum level, in eV", "methods_and_checks": ["Plane-wave PAW DFT in VASP 6.6.1, as the difference of total energies with and without a core hole, corrected on a surface for the hole's periodic images. Each functional takes the same structure, which r²SCAN+rVV10 in our DFT code relaxed, mostly from a learned potential's proposal. Each element's binding energies are tied to one measured line, so the functionals' agreement on their size shows little, and it's their changes between members that test them. The runs have a frozen core, and on our test molecules r²SCAN's 2p shifts of Al, Si, P and S were on average 6 to 7% larger than all-electron PySCF's, by up to 0.6 eV, and some metals' were off by as large a share or more. A small shift whose initial- and final-state parts nearly cancel can be off by a larger one. A member with unlike atoms of an element gives the sort that its note names. Unless the quantity names an element, that atom can be of another element from one member to the next, as the one that binds comes first. Outside metals each face has its own zero, its vacuum level, so a change of binding energy between faces includes that of their potentials, and spectra wouldn't show it as it stands. Members can differ in their site and coverage, and their own records have the known errors."], "members": [{"member": "AlMe2Cl", "note": "2p3/2 of Al in CH3AlCl, bonded to C and Cl, and to Br of the surface; its sort is unchecked against measurements", "r²SCAN": 79.56, "HSE06": 79.57, "PBEsol": 79.35}, {"member": "AlMe3", "note": "2p3/2 of Al in C2H6Al, bonded to 2 C, and to Br of the surface; its sort is unchecked against measurements", "r²SCAN": 79.18, "HSE06": 79.18, "PBEsol": 79.03}], "agreement": {"margin": 0.1, "all methods": {"on_each_member's_sign": {"agree": 2, "disagree": 0}, "on_each_pair's_order": {"agree": 1, "disagree": 0}}, "HSE06 against r²SCAN": {"on_each_member's_sign": {"agree": 2, "disagree": 0}, "on_each_pair's_order": {"agree": 1, "disagree": 0}, "mean_difference": 0.005, "mean_absolute_difference_as_percent_of_the_mean_size": 0.0, "mean_absolute_difference_in_changes_between_members_as_percent_of_their_mean_size": 2.6}, "PBEsol against r²SCAN": {"on_each_member's_sign": {"agree": 2, "disagree": 0}, "on_each_pair's_order": {"agree": 1, "disagree": 0}, "mean_difference": -0.18, "mean_absolute_difference_as_percent_of_the_mean_size": 0.2, "mean_absolute_difference_in_changes_between_members_as_percent_of_their_mean_size": 15.8}}}, {"quantity": "shift of the named atom's line from the free molecule's, in eV", "methods_and_checks": ["Plane-wave PAW DFT in VASP 6.6.1, as the difference of total energies with and without a core hole, corrected on a surface for the hole's periodic images. Each functional takes the same structure, which r²SCAN+rVV10 in our DFT code relaxed, mostly from a learned potential's proposal. Each element's binding energies are tied to one measured line, so the functionals' agreement on their size shows little, and it's their changes between members that test them. The runs have a frozen core, and on our test molecules r²SCAN's 2p shifts of Al, Si, P and S were on average 6 to 7% larger than all-electron PySCF's, by up to 0.6 eV, and some metals' were off by as large a share or more. A small shift whose initial- and final-state parts nearly cancel can be off by a larger one. A member with unlike atoms of an element gives the sort that its note names. Unless the quantity names an element, that atom can be of another element from one member to the next, as the one that binds comes first. Outside metals each face has its own zero, its vacuum level, so a change of binding energy between faces includes that of their potentials, and spectra wouldn't show it as it stands. Members can differ in their site and coverage, and their own records have the known errors."], "members": [{"member": "AlMe2Cl", "note": "2p3/2 of Al in CH3AlCl, bonded to C and Cl, and to Br of the surface; counted from free AlMe2Cl's Al bonded to 2 C and Cl; its sort is unchecked against measurements", "r²SCAN": -0.89, "HSE06": -0.86, "PBEsol": -1.02}, {"member": "AlMe3", "note": "2p3/2 of Al in C2H6Al, bonded to 2 C, and to Br of the surface; counted from free AlMe3's Al bonded to 3 C; its sort is unchecked against measurements", "r²SCAN": -0.16, "HSE06": -0.13, "PBEsol": -0.29}], "agreement": {"margin": 0.1, "all methods": {"on_each_member's_sign": {"agree": 2, "disagree": 0}, "on_each_pair's_order": {"agree": 1, "disagree": 0}}, "HSE06 against r²SCAN": {"on_each_member's_sign": {"agree": 2, "disagree": 0}, "on_each_pair's_order": {"agree": 1, "disagree": 0}, "mean_difference": 0.03, "mean_absolute_difference_as_percent_of_the_mean_size": 5.7, "mean_absolute_difference_in_changes_between_members_as_percent_of_their_mean_size": 0.0}, "PBEsol against r²SCAN": {"on_each_member's_sign": {"agree": 2, "disagree": 0}, "on_each_pair's_order": {"agree": 1, "disagree": 0}, "mean_difference": -0.13, "mean_absolute_difference_as_percent_of_the_mean_size": 24.8, "mean_absolute_difference_in_changes_between_members_as_percent_of_their_mean_size": 0.0}}}, {"quantity": "C 1s binding energy from the clean face's vacuum level, in eV", "methods_and_checks": ["Plane-wave PAW DFT in VASP 6.6.1, as the difference of total energies with and without a core hole, corrected on a surface for the hole's periodic images. Each functional takes the same structure, which r²SCAN+rVV10 in our DFT code relaxed, mostly from a learned potential's proposal. Each element's binding energies are tied to one measured line, so the functionals' agreement on their size shows little, and it's their changes between members that test them. The runs have a frozen core, and on our test molecules r²SCAN's 2p shifts of Al, Si, P and S were on average 6 to 7% larger than all-electron PySCF's, by up to 0.6 eV, and some metals' were off by as large a share or more. A small shift whose initial- and final-state parts nearly cancel can be off by a larger one. A member with unlike atoms of an element gives the sort that its note names. Unless the quantity names an element, that atom can be of another element from one member to the next, as the one that binds comes first. Outside metals each face has its own zero, its vacuum level, so a change of binding energy between faces includes that of their potentials, and spectra wouldn't show it as it stands. Members can differ in their site and coverage, and their own records have the known errors."], "members": [{"member": "AlMe2Cl", "note": "1s of C in CH3, bonded to 3 H, and to Si of the surface; its sort is unchecked against measurements", "r²SCAN": 288.62, "HSE06": 288.67, "PBEsol": 288.61}, {"member": "AlMe3", "note": "1s of C in CH3, bonded to 3 H, and to Si of the surface; its sort is unchecked against measurements", "r²SCAN": 289.04, "HSE06": 289.08, "PBEsol": 288.99}], "agreement": {"margin": 0.1, "all methods": {"on_each_member's_sign": {"agree": 2, "disagree": 0}, "on_each_pair's_order": {"agree": 1, "disagree": 0}}, "HSE06 against r²SCAN": {"on_each_member's_sign": {"agree": 2, "disagree": 0}, "on_each_pair's_order": {"agree": 1, "disagree": 0}, "mean_difference": 0.045, "mean_absolute_difference_as_percent_of_the_mean_size": 0.0, "mean_absolute_difference_in_changes_between_members_as_percent_of_their_mean_size": 2.4}, "PBEsol against r²SCAN": {"on_each_member's_sign": {"agree": 2, "disagree": 0}, "on_each_pair's_order": {"agree": 1, "disagree": 0}, "mean_difference": -0.03, "mean_absolute_difference_as_percent_of_the_mean_size": 0.0, "mean_absolute_difference_in_changes_between_members_as_percent_of_their_mean_size": 9.5}}}, {"quantity": "shift from the substrate's own line, of a surface atom that the species has changed, in eV", "methods_and_checks": ["Plane-wave PAW DFT in VASP 6.6.1, as the difference of total energies with and without a core hole, corrected on a surface for the hole's periodic images. Each functional takes the same structure, which r²SCAN+rVV10 in our DFT code relaxed, mostly from a learned potential's proposal. Each element's binding energies are tied to one measured line, so the functionals' agreement on their size shows little, and it's their changes between members that test them. The runs have a frozen core, and on our test molecules r²SCAN's 2p shifts of Al, Si, P and S were on average 6 to 7% larger than all-electron PySCF's, by up to 0.6 eV, and some metals' were off by as large a share or more. A small shift whose initial- and final-state parts nearly cancel can be off by a larger one. A member with unlike atoms of an element gives the sort that its note names. Unless the quantity names an element, that atom can be of another element from one member to the next, as the one that binds comes first. Outside metals each face has its own zero, its vacuum level, so a change of binding energy between faces includes that of their potentials, and spectra wouldn't show it as it stands. Members can differ in their site and coverage, and their own records have the known errors."], "members": [{"member": "AlMe2Cl", "note": "2p3/2 of surface Si bonded to 3 Si, and to C of the species; its sort is unchecked against measurements", "r²SCAN": 0.09, "HSE06": 0.07, "PBEsol": 0.06}, {"member": "AlMe3", "note": "2p3/2 of surface Si bonded to 3 Si, and to C of the species; its sort is unchecked against measurements", "r²SCAN": 0.2, "HSE06": 0.19, "PBEsol": 0.16}], "agreement": {"margin": 0.1, "all methods": {"on_each_member's_sign": {"agree": 1, "disagree": 0, "too_close_to_tell": 1}, "on_each_pair's_order": {"agree": 0, "disagree": 0, "too_close_to_tell": 1}}, "HSE06 against r²SCAN": {"on_each_member's_sign": {"agree": 1, "disagree": 0, "too_close_to_tell": 1}, "on_each_pair's_order": {"agree": 1, "disagree": 0}, "mean_difference": -0.015, "mean_absolute_difference_as_percent_of_the_mean_size": 10.3, "mean_absolute_difference_in_changes_between_members_as_percent_of_their_mean_size": 9.1}, "PBEsol against r²SCAN": {"on_each_member's_sign": {"agree": 1, "disagree": 0, "too_close_to_tell": 1}, "on_each_pair's_order": {"agree": 0, "disagree": 0, "too_close_to_tell": 1}, "mean_difference": -0.035, "mean_absolute_difference_as_percent_of_the_mean_size": 24.1, "mean_absolute_difference_in_changes_between_members_as_percent_of_their_mean_size": 9.1}}}]}